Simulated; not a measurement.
{"formula": "Se2F", "space_group": "P1", "property": "dielectric response", "method": {"name": "r²SCAN perturbation theory for the field, and r²SCAN+rVV10 finite displacements for the vibrations, at 0 K", "program": "dft", "known_error": "In our tests against measurements, in r²SCAN, electronic permittivities of main-group and closed-shell compounds were typically 4% too high (65 crystals), and static ones under 20 were 4% off (85, mostly measured at room temperature)."}, "notes": ["In our tests on crystals that have gaps under 1.5 eV and no Pb or Bi, the electronic permittivity was up to 40% off.", "The indices and the reflectance, at normal incidence, hold well below the gap and above the vibrations, and the polarisability is by Clausius and Mossotti's relation. A single permittivity is a mean over directions, and the single index and the reflectance follow from the mean electronic permittivity. The principal indices are listed lowest first, and the birefringence is their spread.", "Tensors have x along a and y in the plane of a and b, and a Born tensor is that of the atom at its site's listed position, with a row for each direction of the field. An element's sites are numbered in the structure's order.", "The listed frequencies are harmonic, at Γ and transverse, with each degenerate set given once. Stability away from Γ wasn't calculated.", "The static permittivity is for a cell that keeps its shape, so it leaves out any part from a piezoelectric strain.", "The remaining notes are on the crystal's structure and ground state.", "The gap in r²SCAN+rVV10 is typically 20 to 30% too narrow, by our tests."], "caution": "Some of these results are doubtful; see the notes after them.", "values": {"static_permittivity": 13.1, "electronic_permittivity": 7.23, "ionic_permittivity": 5.88, "refractive_index": 2.69, "principal_refractive_indices": [1.988, 2.478, 3.407], "birefringence": 1.419, "reflectance_below_the_gap": 0.21, "electronic_polarisability_Å3_per_formula_unit": 10.7, "static_permittivity_tensor": [[12.1, -2.81, -4.5], [-2.81, 7.48, 4.29], [-4.5, 4.29, 19.7]], "electronic_permittivity_tensor": [[6.4, -0.58, -1.04], [-0.58, 5.0, 2.57], [-1.04, 2.57, 10.3]], "born_charges_e": [{"site": "Se1", "mean": 0.98, "tensor": [[0.93, -0.25, -1.55], [-0.39, 0.3, 0.54], [-1.24, 0.4, 1.72]]}, {"site": "Se2", "mean": 2.35, "tensor": [[1.45, -1.23, 1.1], [-0.68, 2.73, -0.5], [1.56, 0.09, 2.86]]}, {"site": "Se3", "mean": 0.35, "tensor": [[0.53, 0.26, 1.24], [0.17, 0.45, -0.35], [0.84, -0.65, 0.08]]}, {"site": "Se4", "mean": -0.68, "tensor": [[-0.28, 0.05, 0.79], [0.07, -0.19, -0.65], [0.4, -1.05, -1.58]]}, {"site": "F1", "mean": -1.54, "tensor": [[-1.53, 0.97, -1.11], [0.55, -1.73, 0.7], [-0.56, 0.42, -1.36]]}, {"site": "F2", "mean": -1.46, "tensor": [[-1.09, 0.2, -0.47], [0.28, -1.56, 0.26], [-1.01, 0.79, -1.72]]}], "infrared_active_frequencies_cm-1": [53, 70, 80, 105, 124, 153, 161, 176, 206, 229, 257, 285, 294, 409, 456], "permittivity_that_each_adds": [2.6, 0.86, 0.18, 0.06, 0.09, 0.35, 0.43, 0.06, 0.14, 0.05, 0.18, 0.14, 0.03, 0.66, 0.04], "other_optical_frequencies_cm-1": [], "highest_polar_longitudinal_frequency_cm-1": 491}, "structure": {"cell": {"a": 4.724, "b": 5.588, "c": 6.202, "alpha": 113.95, "beta": 93.83, "gamma": 113.12}, "sites": [["Se", "1a", 0, 0, 0], ["Se", "1a", 0.1832, 0.7511, 0.6529], ["Se", "1a", 0.4754, 0.425, 0.17], ["Se", "1a", 0.7192, 0.2898, 0.4247], ["F", "1a", 0.2853, 0.5592, 0.8175], ["F", "1a", 1.0333, 0.8986, 0.4697]], "relaxed_in": "r²SCAN+rVV10", "starting_structure": "a calculated one from the Alexandria database"}, "ground_state": {"method": "r²SCAN+rVV10", "program": "dft", "energy_above_hull_meV_per_atom": 96, "magnetic_order": "none"}, "notes_on_the_results": {"notes": ["The least direct gap is only 1.29 eV in r²SCAN+rVV10, whose gaps are usually too narrow, so the electronic permittivity and the figures that grow with it may be too large. In our tests r²SCAN's ε∞ was 7% above measurement in GaAs, but 29% in Cu₂O, whose band edge has d states.", "Of the 5.88 that the ions add to the mean permittivity, 2.60 comes from the vibration at 53 cm⁻¹ (kinetic energy 78% Se and 22% F), 0.86 from that at 70 cm⁻¹ (68% Se and 32% F) and 0.66 from that at 409 cm⁻¹ (70% F and 30% Se). The polar vibrations' mean frequency, weighted by what each adds and taken over inverse squares, is 70 cm⁻¹.", "The lowest optical vibration's kinetic energy is 78% Se and 22% F, and the highest one's 98% F.", "The remaining notes are on the crystal's structure and ground state.", "The crystal's relaxation moved far from the starting structure."]}, "run_times": {"this_property": ["r²SCAN+rVV10 finite-difference Γ-point phonons with their ground state (6 atoms, 210 k-points): 2.8 min on 16 vCPUs (Intel Xeon).", "r²SCAN DFPT permittivity and Born charges with their ground state (6 atoms, 210 k-points, further k-points of its own for the field's response): 83 s on 16 vCPUs (Intel Xeon).", "Together these used 67 vCPU-minutes."]}}